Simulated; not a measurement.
{"property": "XPS core-level shifts at a defect", "host": "monoclinic HfO₂", "formula": "HfO2", "space_group": "P2_1/c", "defect": "N on a site of O next to a vacancy of O", "symbol": "N_O–v_O(+3)", "charge": 3, "series": ["Core-level shifts of N in monoclinic HfO₂", "Core-level shifts of the host's atoms around a guest on a site of O next to a vacancy of O in monoclinic HfO₂"], "method": "Every value is calculated by DFT, and not measured, in the plane-wave PAW program VASP 6.6.1. The cell has 144 sites, on a lattice from r²SCAN in our DFT code, with one mean-value k-point, a cutoff of 410 eV and the PAW files Hf_sv_GW, N and O. The start is the lowest state of this charge in an earlier search of many sites, shapes and spins, in r²SCAN and HSE06. Its relaxation is in the meta-GGA r²SCAN, as a closed shell. That state's bonds, charges and core levels are used to choose at most three atoms, within 5.5 Å of the defect. On that structure, r²SCAN, the screened hybrid HSE06 and the GGA PBEsol give each one's binding energy as the difference of two total energies (ΔSCF), without and with a whole core hole. Its electron leaves the cell, the valence electrons relax, and the atoms and the other core electrons are held. The hole has no spin, and there is no spin–orbit coupling. Such an energy holds a constant of the PAW file, so only its shift is given, from a reference in the same supercell. Our own code aligns each cell with the perfect one by its far atoms' core levels, and takes out the potential of a charged defect's images, as Kumagai and Oba's point charges (Phys. Rev. B 89, 195205) in the crystal's calculated static permittivity. Bader charges are from critic2, with the smooth valence density summed in the whole density's basins, so they can differ from all-electron ones. The warm-ups start from neutral atoms' density, which in a charged cell draws a harmless warning from VASP's mixer (BRMIX).", "definitions": "A positive shift is to a higher binding energy. It's that between two peaks of one sample, with one Fermi level, in the limit of few defects. A defect that moves the Fermi level also moves all the peaks together, which isn't counted. A charged defect's own potential is counted, with no screening by free carriers or by a nearby defect of the other sign. The initial-state part is from the Kohn–Sham core level in the ground state, and the screening part is the rest, which is negative where the electrons screen the hole better than at the reference. The final state is the one that an SCF with a closed shell reached, and there are no satellites, widths or intensities. Few atoms lie beside a dilute defect, so a shift doesn't show that its peak could be seen. A small v is a vacancy.", "lab_check": "This method missed its lab check, whose mark was a mean miss of 25%. On 36 shifts of a host's atom with one or two known bonds changed, r²SCAN's mean miss was 0.63 eV, or 56% of the measured shifts' mean size (59% in HSE06 and 52% in PBEsol). Of the 34 that were measured at 0.3 eV or more, it gave 33 the right sign and 1 almost no shift, but it gave the smaller shift of Si–H in silicon the wrong sign. All are lines of O, C, Si, Ge or As, so no metal's line was checked, and none was measured at a lone defect in a bulk crystal. They are of the same bond at a surface, at an interface or in a film, where its strain, screening and charge differ. Our shift was too large in 13 of the 14 where our defect was charged (mostly O–H), and too small in 15 of the 22 where it was neutral. On 6 shifts between two forms of a guest, mostly in heavily doped or implanted samples, r²SCAN's mean miss was 2.55 eV (89%), with every sign right. Most of that miss is from two shifts in SiO₂ between forms of opposite charge, which it made about 2.5 times too large.", "known_error": "In our tests in r²SCAN, a cell about twice as large moved 35 shifts at 16 charged defects by a mean 0.02 eV (1.5% of their mean size) and at most 0.08, and 12 shifts at 6 neutral ones by a mean 0.04 eV (6%) and at most 0.15, at a deep defect in silicon. A cutoff of 600 eV with harder PAW files for the light elements moved 20 shifts by a mean 0.01 eV (0.7%). Like atoms' core levels in the perfect cells differ by up to 0.04 eV, and mostly by under 0.01, so a shift of under 0.1 eV means little. Searching 61 defects again, with three times the random moves, found a lower state at 7 of their 183 stable charges (4%).", "notes": ["In our tests on a few gas molecules, this PAW file for Hf, with its frozen core, made Hf 4f shifts from the HfO₂ molecule's line about 0.3 eV (19%) larger than all-electron ΔSCF's in PySCF."], "lines": [{"line": "N 1s", "atom": "N1", "which": "the defect's own N", "neighbours_in_r²SCAN": "1 O at 1.53 Å and 3 Hf at 2.15 to 2.33 Å", "Bader_charge_in_r²SCAN_e": -0.96, "against": "the line of N_O(-1) in the same crystal", "shift_eV": {"r²SCAN": 3.24, "HSE06": 3.28, "PBEsol": 3.09}, "agreement_between_methods": "The three methods agree on the sign. They span 0.19 eV, or 6% of their mean size.", "parts_in_r²SCAN_eV": {"initial_state": 3.09, "screening": 0.15}, "alignment_and_images_included_in_r²SCAN_eV": 0.67, "reference_sites_in_r²SCAN": [{"neighbours": "4 Hf at 2.10 to 2.17 Å and 4 O at 2.57 to 2.70 Å", "Bader_charge_e": -1.7}]}, {"line": "Hf 4f", "atom": "Hf4", "which": "the Hf whose bonds the defect changes most, or one of several such, which is on or near a site of its own, 2.2 Å from the nearest part of the defect", "neighbours_in_r²SCAN": "5 O at 2.06 to 2.16 Å and 1 N at 2.15 Å", "Bader_charge_in_r²SCAN_e": 2.56, "against": "the line of Hf in the perfect crystal", "shift_eV": {"r²SCAN": 0.47, "HSE06": 0.51, "PBEsol": 0.47}, "agreement_between_methods": "The three methods agree on the sign. They span 0.04 eV, or 8% of their mean size.", "parts_in_r²SCAN_eV": {"initial_state": 0.57, "screening": -0.1}, "alignment_and_images_included_in_r²SCAN_eV": 0.5, "reference_sites_in_r²SCAN": [{"neighbours": "7 O at 2.04 to 2.25 Å", "Bader_charge_e": 2.65}]}, {"line": "O 1s", "atom": "O2", "which": "the O whose bonds the defect changes most, or one of several such, which is on or near a site of its own, 1.5 Å from the nearest part of the defect", "neighbours_in_r²SCAN": "1 N at 1.53 Å and 2 Hf at 2.06 to 2.17 Å", "Bader_charge_in_r²SCAN_e": -0.93, "against": "the line of O on the same kind of site in the perfect crystal", "shift_eV": {"r²SCAN": 2.11, "HSE06": 2.13, "PBEsol": 2.09}, "shift_from_the_mean_line_of_all_its_sites_eV": {"r²SCAN": 1.87, "HSE06": 1.87, "PBEsol": 1.86}, "agreement_between_methods": "The three methods agree on the sign. They span 0.04 eV, or 2% of their mean size.", "parts_in_r²SCAN_eV": {"initial_state": 2.22, "screening": -0.11}, "alignment_and_images_included_in_r²SCAN_eV": 0.49, "reference_sites_in_r²SCAN": [{"share": 0.5, "neighbours": "4 Hf at 2.14 to 2.25 Å", "Bader_charge_e": -1.35, "shift_from_the_mean_eV": 0.24}, {"is_this_atom's": true, "share": 0.5, "neighbours": "3 Hf at 2.04 to 2.14 Å", "Bader_charge_e": -1.29, "shift_from_the_mean_eV": -0.24}]}], "structure_in_r²SCAN": {"shape": "One N lies 0.70 Å from a 3-fold site of O, with 1 O at 1.53 Å and 3 Hf at 2.15 to 2.33 Å. A 3-fold site of O is empty, 2.44 Å from the N. Of the host's other atoms, these have drawn apart: Hf–O from 2.14 to 3.00 Å. The empty site of O is of kind 2 of 2, which has 3 Hf at 2.04 to 2.14 Å in the perfect crystal. The site of O that holds N is of kind 2 of 2, which has 3 Hf at 2.04 to 2.14 Å in the perfect crystal.", "largest_force_eV_per_Å": 0.03, "triplet_above_the_closed_shell_at_this_structure_and_k_point_eV": 3.53, "nearest_and_most_shifted_atoms": {"columns": "atom, x, y and z (Å from the defect's middle), Bader charge (e), and initial-state shift (eV; Hf 4f, N 1s and O 1s) from its own site in the perfect crystal, or for one of the defect's own atoms from its reference", "rows": ["N1 -0.135 1.019 -0.654 -0.96 +3.09", "O2 -0.023 0.673 -2.137 -0.93 +2.22", "O3 2.085 -1.452 1.452 -1.37 +1.02", "Hf4 -1.831 0.106 0.304 +2.56 +0.57", "Hf5 1.330 2.621 -0.086 +2.63 +0.50", "Hf6 1.411 -2.711 -0.147 +2.61 +0.64", "Hf7 0.901 -0.254 2.666 +2.63 +0.70", "Hf8 -1.252 2.329 -2.221 +2.60 +0.49", "O9 -0.770 0.734 1.998 -1.32 +1.01", "O10 0.566 -1.869 -1.843 -1.29 +0.65", "O11 -0.453 -3.479 -0.222 -1.30 +0.68", "O12 2.485 1.094 -1.242 -1.33 +0.48", "O13 0.525 3.297 -1.939 -1.29 +0.54", "O14 -0.315 -1.801 3.205 -1.31 +0.59", "O15 -2.796 1.146 -1.247 -1.34 +0.81", "O16 1.952 1.197 1.385 -1.35 +0.47", "O17 -3.208 1.215 1.359 -1.33 +0.73", "O18 -2.127 1.162 -3.840 -1.35 +0.78", "O19 1.554 1.118 4.008 -1.33 +0.71", "O20 2.401 -4.100 -1.256 -1.32 +0.87"]}, "references": {"N_O(-1)": "One N lies on a 4-fold site of O, with 4 Hf at 2.10 to 2.17 Å and 4 O at 2.57 to 2.70 Å. The site of O that holds N is of kind 1 of 2, which has 4 Hf at 2.14 to 2.25 Å in the perfect crystal."}, "primitive_cell_Å": ["5.1136 0.0000 -0.0068", "0.0000 5.1816 0.0000", "-0.8647 0.0000 5.2237"], "supercell_matrix": [[-1, 2, -1], [1, 2, 1], [2, -1, -1]], "nearest_image_Å": 12.4}, "run_times": ["r²SCAN relaxation in VASP, with core levels and a triplet's single point, 2 runs (143 to 144 atoms): 472 to 1,106 s each on 16 vCPUs (AMD EPYC).", "r²SCAN relaxation of the perfect cell in VASP, with core levels and Bader charges (144 atoms): 341 s on 16 vCPUs (AMD EPYC).", "r²SCAN single point in VASP, and its Bader charges in critic2, 3 runs (143 to 144 atoms): 261 to 274 s each on 16 vCPUs (AMD EPYC, Intel Xeon).", "r²SCAN single points without a core hole and with each, in VASP, from a semilocal warm-up, 4 runs (143 to 144 atoms): 404 to 1,008 s each on 16 vCPUs (AMD EPYC).", "HSE06 single point without a core hole, in VASP, from a semilocal warm-up, 3 runs (143 to 144 atoms): 1,096 to 1,339 s each on 16 vCPUs (AMD EPYC, Intel Xeon).", "HSE06 single point with a core hole, in VASP, from a semilocal warm-up, 7 runs (143 to 144 atoms): 1,200 to 2,022 s each on 16 vCPUs (AMD EPYC, Intel Xeon).", "PBEsol single points without a core hole and with each, in VASP, from a semilocal warm-up, 4 runs (143 to 144 atoms): 370 to 931 s each on 16 vCPUs (AMD EPYC).", "PBEsol single point without a core hole, in VASP, from a semilocal warm-up (144 atoms): 222 s on 16 vCPUs (AMD EPYC)."]}